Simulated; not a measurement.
{"formula": "CaAgSb", "space_group": "P6_3mc", "property": "surface energy and band edges", "of": {"face": "(1 0 -1 0)", "termination": "half a plane of Ca, with AgSb at 1.36 Å beneath it as cut"}, "method": {"name": "r²SCAN+rVV10 on a slab, with HSE06 for the band edges that are marked so", "program": "dft", "known_error": "In our tests on ten faces, ionisation energies were on average 0.4 eV off in HSE06 and 0.8 in r²SCAN, and up to 1.1 and 1.7 too low (MgO), and seven faces' affinities 0.3 and 0.4 eV off on average, and up to 0.9 and 1.2; the surface energy is untested."}, "notes": ["The band edges are the crystal's own, and leave out the face's states in the gap.", "The cut leaves half of one plane on each side, and a face that ends in a whole plane can have very different values.", "The slab is bare and stoichiometric. A learned potential (PET-OMat) chose its cut and starting positions, from which r²SCAN+rVV10 relaxed it, with its middle held. A reconstruction may have been missed.", "The remaining notes are on the crystal's structure and ground state.", "With spin–orbit coupling a gap in r²SCAN+rVV10 is usually too narrow, so it needn't be nearer the real one than the gap without."], "caution": "The crystal's structure or ground state is in some doubt; see the notes after the results.", "structure": {"cell": {"a": 4.718, "c": 7.642}, "sites": [["Ca", "2a", 0, 0, 0], ["Ag", "2b", "1/3", "2/3", 0.1928], ["Sb", "2b", "1/3", "2/3", 0.7847]], "relaxed_in": "r²SCAN+rVV10", "starting_structure": "a calculated one from the Open Quantum Materials Database", "slab": {"atoms": 36, "thickness_A": 24.5, "surface_cell": {"a": 4.72, "b": 7.64, "gamma": 90.0}}}, "values": {"surface_energy_J_per_m2": 1.07, "ionisation_energy_eV": 2.05, "electron_affinity_eV": 1.69, "ionisation_energy_hse06_eV": 2.06, "electron_affinity_hse06_eV": 1.5, "gap_at_face_eV": 0.26, "empty_surface_states_below_conduction_bottom_eV": 0.1, "tensile_surface_stress_averaged_over_directions_N_per_m": -1.0, "outer_atoms_move_out_from_slab_middle_A": {"Ca": -0.45}}, "ground_state": {"method": "r²SCAN+rVV10", "program": "dft", "energy_above_hull_meV_per_atom": 6, "magnetic_order": "none"}, "notes_on_the_results": {"notes": ["The cut breaks 16.6 Ca–Sb (3.18 to 3.49 Å) and 5.5 Ag–Sb (2.81 Å) bonds per nm², besides 16.6 Ca–Ag (3.10 to 3.60 Å) and 5.5 Ca–Ca (3.82 Å) contacts, for the two new faces together.", "The values leave out spin–orbit coupling, which takes the crystal's gap from 0.36 to 0.18 eV, and can move both band edges.", "Another cut of this face gives 1.15 J/m².", "The remaining notes are on the crystal's structure and ground state.", "The crystal lies 6 meV per atom above another structure of this formula, one built by analogy with a form of CaAgAs, in space group P-62m.", "In r²SCAN+rVV10, a gap as narrow as this crystal's is often half the real one, or less."]}, "run_times": {"this_property": ["The learned potential PET-OMat, first guess at the structure, which DFT may not use (6 atoms): 9 s on 4 vCPUs (AMD EPYC).", "The learned potential PET-OMat, screening and relaxations of candidate slabs, 5 runs (at most 128 atoms): from 44 s (1 face) to 3.4 min (12 faces) on 16 vCPUs, summing to 7.0 min.", "r²SCAN+rVV10 single point, 22 runs: from 15 s (18 atoms, 144 k-points, cell with vacuum) to 9.9 min (84 atoms, 30 k-points, cell with vacuum) on 16 vCPUs, summing to 37 min.", "r²SCAN+rVV10 single point, 15 runs: from 4 s (6 atoms, 180 k-points) to 98 s (6 atoms, 1,512 k-points) on 4 vCPUs (AMD EPYC), summing to 6.7 min.", "r²SCAN+rVV10 relaxation in a fixed cell, 9 runs (cell with vacuum): from 22 s (24 atoms, 15 k-points, 6 steps) to 3.4 min (84 atoms, 16 k-points, 2 steps) on 16 vCPUs, summing to 10 min.", "r²SCAN+rVV10 single point with band energies, 4 runs (cell with vacuum): from 60 s (36 atoms, 24 k-points, bands at 22 k-points) to 6.2 min (84 atoms, 30 k-points, bands at 14 k-points) on 16 vCPUs, summing to 12 min.", "r²SCAN+rVV10 single point with band energies (6 atoms, 144 k-points, bands at 1 k-point): 5 s on 4 vCPUs (AMD EPYC).", "HSE06 single point (6 atoms, 144 k-points): 18 s on 16 vCPUs (AMD EPYC).", "HSE06 single point, 3 runs (cell with vacuum): from 48 s (30 atoms, 6 k-points) to 63 s (24 atoms, 12 k-points) on 16 vCPUs (AMD EPYC), summing to 2.8 min.", "Together these used 19 vCPU-hours.", "These runs were for 9 cuts of its faces together."]}}